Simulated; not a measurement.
{"formula": "ScMg4Zr", "space_group": "Pmmm", "property": "plasma frequency and Fermi velocity", "method": {"name": "r²SCAN", "program": "The DFT code and BoltzTraP2 26.3.1", "known_error": "In our tests on 28 metals, its plasma frequencies missed the measured ones by 13% in the median and were mostly too high, most of all in the magnets Fe and FeSn, at 1.7 and 2.6 times the measured."}, "notes": ["BoltzTraP2 interpolated the bands from 665 irreducible k-points. The sums over the Fermi surface are at 300 K, without spin–orbit coupling. The plasma frequency is Drude's, unscreened. All electrons are taken to have one mean free path λ, which isn't calculated. Correlations that make electrons heavier are left out.", "These are the figures of the magnetic order that is given, and can change much with that order."], "caution": "The crystal's structure or ground state is in some doubt; see the notes after the results.", "structure": {"cell": {"a": 3.129, "b": 5.02, "c": 8.7}, "sites": [["Sc", "1a", 0, 0, 0], ["Mg", "2s", 0.5, 0, 0.335], ["Mg", "2t", 0.5, 0.5, 0.1679], ["Zr", "1g", 0, 0.5, 0.5]], "relaxed_in": "r²SCAN", "starting_structure": "a calculated one from the Alexandria database"}, "values": {"plasma_frequency_eV": 3.51, "rms_fermi_velocity_1e5_m_per_s": 3.54, "resistivity_times_mean_free_path_1e-16_ohm_m2": 15.4, "lowest_plasma_frequency_eV": 2.64, "highest_plasma_frequency_eV": 4.53, "resistivity_times_mean_free_path_along_best_axis_1e-16_ohm_m2": 9.48, "resistivity_times_mean_free_path_along_worst_axis_1e-16_ohm_m2": 23.9, "spin_polarisation_of_current_percent": -20}, "ground_state": {"method": "r²SCAN", "program": "dft", "energy_above_hull_meV_per_atom": 80, "magnetic_order": "ferromagnetic", "kind_of_order_is_decided_in_this_method": false}, "notes_on_the_results": {"notes": ["The plasma frequency is 4.53 eV along a, 3.08 along c and 2.64 along b, with a root mean square of 3.51.", "The resistivity times λ is 9.48 × 10⁻¹⁶ Ω m² along a, 21.2 along c and 23.9 along b, with a harmonic mean of 15.4.", "The mean plasma frequency is 2.22 eV for the majority spin and 2.72 eV for the minority spin, which add in squares. In these sums the two spins have 0.47 and 0.39 states per eV and atom, with root-mean-square velocities of 3.02 and 4.08 × 10⁵ m/s. With one relaxation time, the current's spin polarisation is 20%, in favour of the minority spin.", "The remaining notes are on the crystal's structure and ground state.", "The magnetic order is undecided, since the lowest states are too close to rank with confidence. DFT often gives a metal weak moments that the real one lacks, so this one's may not be real."]}, "run_times": {"this_property": ["r²SCAN single point with band energies, 5 runs (6 atoms, 616 k-points, spin-polarised): from 12 s (bands at 320 k-points) to 16 s (bands at 665 k-points) on 16 vCPUs (AMD EPYC), summing to 69 s.", "BoltzTraP2, band interpolation and Boltzmann transport, 3 runs (6 atoms, 13 bands): from 6 s (108 irreducible k-points) to 8 s (665 irreducible k-points) on 4 vCPUs (AMD EPYC), summing to 20 s.", "Together these used 20 vCPU-minutes."]}}